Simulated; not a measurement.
{"formula": "Pb3ZrTi2O9", "space_group": "Cm", "property": "lattice thermal conductivity", "of": {"temperature_K": 600}, "method": {"name": "the phonons' Boltzmann equation by relaxation times, with three-phonon and isotope scattering, and wave-like tunnelling between branches, on forces from r²SCAN", "program": "The DFT code and phono3py 4.13, with our own scripts for the force constants", "known_error": "In our tests near 300 K, some in PBEsol, crystals that were too anharmonic for this method or had imaginary modes came out at 0.3 to 4 times the measured value."}, "notes": ["Zr and Ti are ordered here on sites with like surroundings, over which a real sample may mix them at random. The conductivity is the ordered model's. Scattering by disorder is left out, so the disordered alloy's may be several times lower, above all where it mixes unlike masses.", "An element's sites are numbered in the order in which the structure lists them.", "Wavevectors q are in the reciprocal axes of the conventional cell.", "The vibrations are calculated without spin–orbit coupling, which can shift them with such heavy atoms.", "The remaining notes are on the crystal's structure and ground state.", "The gap in r²SCAN is typically 20 to 30% too narrow, by our tests."], "caution": "Some of these results are doubtful; see the notes after them.", "values": {"conductivity_W_per_m_K": null}, "structure": {"cell": {"a": 10.276, "b": 5.604, "c": 7.035, "beta": 94.12}, "sites": [["Pb", "2a", 0, 0, 0], ["Pb", "2a", 0.3231, 0, 0.6337], ["Pb", "2a", 0.6577, 0, 0.3081], ["Zr", "2a", 0.6818, 0, 0.8039], ["Ti", "2a", 0.0066, 0, 0.4733], ["Ti", "2a", 0.3522, 0, 0.1323], ["O", "2a", 0.2168, 0, 0.275], ["O", "2a", 0.5385, 0, 0.9697], ["O", "2a", 0.8699, 0, 0.6121], ["O", "4b", 0.1232, 0.2377, 0.6052], ["O", "4b", 0.2997, 0.2449, 0.9496], ["O", "4b", 0.4615, 0.2527, 0.2828]], "relaxed_in": "r²SCAN", "starting_structure": "a calculated one from the Alexandria database"}, "ground_state": {"method": "r²SCAN", "program": "dft", "energy_above_hull_meV_per_atom": 20, "magnetic_order": "none"}, "notes_on_the_results": {"notes": ["The conductivity isn't settled, since the fitted force constants give imaginary phonons, among them one of 9i cm⁻¹ at q = (1/3, 0, 0) (in the Brillouin zone of Cm), moving the atoms mostly along c, with 74% of its kinetic energy on Pb (38% on Pb2 and 19% on Pb3) and 11% on O, which may be the fit's error or a real instability.", "With the imaginary modes simply left out, phono3py gives 1.3 W/(m K) at 600 K, as a mean over directions, with principal values from 1.1 to 1.5. That is by relaxation times and tunnelling, and without four-phonon scattering. It may be far off, and counts as no value. In our test in DFT, five real crystals with modes of up to 110i cm⁻¹ came out at 0.3 to 1.9 times their measured conductivities.", "A separate calculation of its harmonic spectrum, by frozen waves, found no imaginary mode at its own wavevectors."]}, "run_times": {"this_property": ["Drawing of randomly displaced supercells: 2 s on 4 vCPUs (AMD EPYC).", "r²SCAN single point, 90 runs: from 7 s (75 atoms, 4 k-points) to 24 s (75 atoms, 6 k-points) on 16 vCPUs (AMD EPYC), summing to 20 min.", "r²SCAN single point, 56 runs: from 13 s (45 atoms, 6 k-points) to 36 s (60 atoms, 4 k-points) on 4 vCPUs (AMD EPYC), summing to 26 min.", "r²SCAN DFPT permittivity and Born charges with their ground state (15 atoms, 48 k-points, further k-points of its own for the field's response): 20 s on 16 vCPUs (AMD EPYC).", "phono3py, harmonic phonons, after a fit of force constants to given forces (15 atoms, 490 q-points): 4.2 min on 16 vCPUs (Intel Xeon).", "phono3py, phonon Boltzmann transport by relaxation times with three-phonon scattering, after a fit of force constants to given forces (15 atoms, 490 q-points): 11 min on 16 vCPUs (Intel Xeon).", "Together these used 11 vCPU-hours."]}}